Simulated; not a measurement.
{"formula": "Ni2Rh2AsP", "space_group": "P4mm", "property": "Bader charges", "method": {"name": "r²SCAN, with Bader's analysis of the density", "program": "our DFT code", "known_error": "In our tests on over 100 crystals, our DFT code's and VASP's mean charges of an element differed by 0.01 e in the median, and by about 0.3 e at most, in perchlorates, where our DFT code's match a calculation with all the electrons."}, "notes": ["Sites are numbered by element in the order of the structure's list, and are given only where an element's atoms differ by 0.05 e or more.", "A Bader charge is not an oxidation state: in a salt it's usually smaller, and in an alloy it also counts how the atoms share the space.", "Our own script averages the atoms' charges, and gives any maximum of the density on a bond between two like atoms of a non-metal or metalloid to those atoms.", "Electrons between the atoms, as in an electride, count as an atom's unless the density has a maximum there."], "values": {"mean_charges_e": {"Ni": 0.14, "Rh": -0.01, "As": -0.08, "P": -0.18}, "charges_of_unlike_sites_e": {"Rh1": 0.02, "Rh2": -0.04}, "mean_basin_volumes_Å3": {"Ni": 9.7, "Rh": 14.7, "As": 13.7, "P": 12.2}}, "structure": {"cell": {"a": 3.536, "c": 5.987}, "sites": [["Ni", "2c", 0.5, 0, 0], ["Rh", "1a", 0, 0, 0.3435], ["Rh", "1b", 0.5, 0.5, 0.6097], ["As", "1a", 0, 0, 0.7377], ["P", "1b", 0.5, 0.5, 0.2348]], "relaxed_in": "r²SCAN", "starting_structure": "a calculated one from the Open Quantum Materials Database"}, "ground_state": {"method": "r²SCAN", "program": "our DFT code", "energy_above_hull_meV_per_atom": 3, "magnetic_order": "none"}, "run_times": {"this_property": ["Our DFT code, r²SCAN single point with Bader charges (6 atoms, 1,210 k-points): 35 s on 4 vCPUs (AMD EPYC)."]}}